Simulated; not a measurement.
{"formula": "Ti5Co3", "space_group": "P4/mmm", "property": "plasma frequency and Fermi velocity", "method": {"name": "r²SCAN", "program": "The DFT code and BoltzTraP2 26.3.1", "known_error": "In our tests on 28 metals, its plasma frequencies missed the measured ones by 13% in the median and were mostly too high, most of all in the magnets Fe and FeSn, at 1.7 and 2.6 times the measured."}, "notes": ["BoltzTraP2 interpolated the bands from 198 irreducible k-points. The sums over the Fermi surface are at 300 K, without spin–orbit coupling. The plasma frequency is Drude's, unscreened. All electrons are taken to have one mean free path λ, which isn't calculated. Correlations that make electrons heavier are left out.", "These are the figures of the magnetic order that is given, and can change much with that order.", "The remaining notes are on the crystal's structure and ground state.", "r²SCAN puts the magnetic metals Cr, Fe and Co too low in energy beside many of their compounds, so one that has been made can seem unstable, most of all where that element is among its competing phases.", "r²SCAN can give a metal moments that are too large, or that the real one lacks, and can choose the wrong order."], "structure": {"cell": {"a": 2.993, "c": 12.674}, "sites": [["Ti", "1a", 0, 0, 0], ["Ti", "2g", 0, 0, 0.237], ["Ti", "2h", 0.5, 0.5, 0.3823], ["Co", "1b", 0, 0, 0.5], ["Co", "2h", 0.5, 0.5, 0.1167]], "relaxed_in": "r²SCAN", "starting_structure": "a calculated one from the Open Quantum Materials Database"}, "values": {"plasma_frequency_eV": 3.6, "rms_fermi_velocity_1e5_m_per_s": 3.35, "resistivity_times_mean_free_path_1e-16_ohm_m2": 13.3, "lowest_plasma_frequency_eV": 2.72, "highest_plasma_frequency_eV": 3.97, "resistivity_times_mean_free_path_along_best_axis_1e-16_ohm_m2": 11.0, "resistivity_times_mean_free_path_along_worst_axis_1e-16_ohm_m2": 23.2, "spin_polarisation_of_current_percent": 19}, "ground_state": {"method": "r²SCAN", "program": "dft", "energy_above_hull_meV_per_atom": 10, "magnetic_order": "ferromagnetic"}, "notes_on_the_results": {"notes": ["The plasma frequency is 3.97 eV in the ab plane and 2.72 along c, with a root mean square of 3.60.", "The resistivity times λ is 11.0 × 10⁻¹⁶ Ω m² in the ab plane and 23.2 along c, with a harmonic mean of 13.3.", "The mean plasma frequency is 2.77 eV for the majority spin and 2.29 eV for the minority spin, which add in squares. In these sums the two spins have 0.37 and 0.26 states per eV and atom, with root-mean-square velocities of 3.35 and 3.34 × 10⁵ m/s. With one relaxation time, the current's spin polarisation is 19%, in favour of the majority spin."]}, "run_times": {"this_property": ["r²SCAN single point with band energies, 3 runs (8 atoms, 784 k-points, spin-polarised): from 17 s (bands at 84 k-points) to 44 s (bands at 198 k-points) on 16 vCPUs, summing to 94 s.", "BoltzTraP2, band interpolation and Boltzmann transport, 2 runs (8 atoms): 7 s (11 bands, 84 irreducible k-points) and 7 s (12 bands, 198 irreducible k-points) on 4 vCPUs (AMD EPYC).", "Together these used 26 vCPU-minutes."]}}